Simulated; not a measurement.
{"formula": "Na3YbTa4O12", "space_group": "Pm", "property": "plasma frequency and Fermi velocity", "method": {"name": "r²SCAN", "program": "The DFT code and BoltzTraP2 26.3.1", "known_error": "In our tests on 28 metals, its plasma frequencies missed the measured ones by 13% in the median and were mostly too high, most of all in the magnets Fe and FeSn, at 1.7 and 2.6 times the measured."}, "notes": ["BoltzTraP2 interpolated the bands from 256 irreducible k-points. The sums over the Fermi surface are at 300 K, without spin–orbit coupling. The plasma frequency is Drude's, unscreened. All electrons are taken to have one mean free path λ, which isn't calculated. Correlations that make electrons heavier are left out.", "The remaining notes are on the crystal's structure and ground state.", "r²SCAN binds trivalent Yb too weakly, by about 0.6 eV for each Yb atom beyond its usual error, and divalent YbCl₂ by 0.4, in our tests against measurement. It also puts Yb's filled 4f levels too high, which narrows the gap of a compound of divalent Yb or closes it."], "values": {"plasma_frequency_eV": 2.55, "rms_fermi_velocity_1e5_m_per_s": 3.78, "resistivity_times_mean_free_path_1e-16_ohm_m2": 29.0, "lowest_plasma_frequency_eV": 2.45, "highest_plasma_frequency_eV": 2.61, "resistivity_times_mean_free_path_along_best_axis_1e-16_ohm_m2": 28.1, "resistivity_times_mean_free_path_along_worst_axis_1e-16_ohm_m2": 30.9}, "structure": {"cell": {"a": 5.465, "b": 7.802, "c": 5.551, "beta": 90.29}, "sites": [["Na", "1a", 0, 0, 0], ["Na", "1a", 0.508, 0, 0.5051], ["Na", "1b", 0.4969, 0.5, 0.4442], ["Yb", "1b", 0.0124, 0.5, 0.9253], ["Ta", "2c", 0.5051, 0.2479, 0.977], ["Ta", "2c", 1.0014, 0.2479, 0.4728], ["O", "1a", 0.0751, 0, 0.4646], ["O", "1a", 0.4352, 0, 0.9551], ["O", "1b", 0.5827, 0.5, -0.0022], ["O", "1b", 0.9306, 0.5, 0.4898], ["O", "2c", 0.2072, 0.2904, 0.1825], ["O", "2c", 0.287, 0.2948, 0.694], ["O", "2c", 0.7103, 0.2118, 0.2671], ["O", "2c", 0.7974, 0.222, 0.7696]], "relaxed_in": "r²SCAN", "starting_structure": "a guess, made by putting other elements into another crystal's structure, and relaxing or resizing it with learned potentials"}, "ground_state": {"method": "r²SCAN", "program": "dft", "energy_above_hull_meV_per_atom": 7, "magnetic_order": "none"}, "notes_on_the_results": {"notes": ["The plasma frequency is 2.61 eV along b, 2.59 at 6° from the normal to the ab plane and 2.45 at 6° from a, with a root mean square of 2.55. On their own k-mesh, these sums have 0.21 states per eV and atom at the Fermi level.", "The resistivity times λ is 28.1 × 10⁻¹⁶ Ω m² along b, 28.2 at 5° from c and 30.9 at 5° from the normal to the bc plane, with a harmonic mean of 29.0.", "The remaining notes are on the crystal's structure and ground state.", "Spin–orbit coupling takes the ground state's density of states at the Fermi level from 0.20 to 0.31 per eV per atom."]}, "run_times": {"this_property": ["r²SCAN single point with band energies, 3 runs (20 atoms, 200 k-points): from 42 s (bands at 96 k-points) to 74 s (bands at 320 k-points) on 16 vCPUs (Intel Xeon), summing to 3.0 min.", "BoltzTraP2, band interpolation and Boltzmann transport, 2 runs (20 atoms, 11 bands): 8 s (96 irreducible k-points) and 9 s (256 irreducible k-points) on 4 vCPUs (AMD EPYC).", "Together these used 48 vCPU-minutes."]}}